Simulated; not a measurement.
{"formula": "AmAtF", "space_group": "P4/nmm", "property": "Bader charges", "method": {"name": "r²SCAN+rVV10, with Bader's analysis of the density", "program": "our DFT code", "known_error": "In our tests on over 100 crystals, our DFT code's and VASP's mean charges of an element differed by 0.01 e in the median, and by about 0.3 e at most, in perchlorates, where our DFT code's match a calculation with all the electrons."}, "notes": ["A Bader charge is not an oxidation state: in a salt it's usually smaller, and in an alloy it also counts how the atoms share the space.", "Our own script averages the atoms' charges, and gives any maximum of the density on a bond between two like atoms of a non-metal or metalloid to those atoms.", "The values leave out spin–orbit coupling.", "The remaining notes are on the crystal's structure and ground state.", "Nearly all the compounds of Am and At from which the hull is built are copies of like elements' compounds, so a missing competing phase is likelier than usual.", "Spin–orbit coupling, left out unless a result names it, is strong in At. In our r²SCAN tests it raised four astatides' formation energies by 0.2 eV per At atom, lowered KAtF₄'s by as much, and narrowed the astatides' gaps by up to 0.9 eV.", "A partly filled 5f shell has several states in r²SCAN, and a calculation can end in one that is up to 0.1 eV per atom above the lowest, with another gap and another ranking of the magnetic orders. In our tests against measurement, r²SCAN bound trivalent americium too weakly, by about 0.8 eV for each Am atom, and tetravalent by 0.4. So it can make americium divalent where it really isn't.", "The ground state's moments on americium are the spins alone, without the orbital moments that spin–orbit coupling brings. In trivalent americium, the usual kind, the orbital moment cancels the spin, so americium may really have no moment.", "r²SCAN puts the filled 5f levels of americium too high and the empty ones too low, so the real gap may be much wider than r²SCAN's.", "The ground state's two gaps alone don't show whether spin–orbit coupling has inverted the bands.", "With spin–orbit coupling a gap in r²SCAN+rVV10 is usually too narrow, unless the bands are inverted, so it needn't be nearer the real one than the gap without.", "r²SCAN+rVV10 can choose the wrong magnetic order, or give one to a crystal that really has none."], "structure": {"origin_choice": 2, "cell": {"a": 4.239, "c": 9.155}, "sites": [["Am", "2c", 0.25, 0.25, 0.1511], ["At", "2c", 0.25, 0.25, 0.6676], ["F", "2a", 0.75, 0.25, 0]], "relaxed_in": "r²SCAN+rVV10", "starting_structure": "a guess, made by putting other elements into another crystal's structure, with its cell estimated from like compounds, by learned potentials and a fit to DFT's volumes"}, "values": {"mean_charges_e": {"Am": 1.52, "At": -0.67, "F": -0.85}, "mean_basin_volumes_Å3": {"Am": 22.6, "At": 46.8, "F": 12.9}}, "ground_state": {"method": "r²SCAN+rVV10", "program": "our DFT code", "energy_above_hull_meV_per_atom": 0, "magnetic_order": "antiferromagnetic"}, "run_times": {"this_property": ["Our DFT code, r²SCAN+rVV10 single point with Bader charges (12 atoms, 128 k-points, spin-polarised): 32 s on 16 vCPUs (Intel Xeon)."]}}